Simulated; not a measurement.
{"formula": "Rb2CuNiO4", "space_group": "Fdd2", "property": "band gap", "method": {"name": "HSE06, without phonons or spin–orbit coupling", "program": "dft", "known_error": "In our tests on 44 magnetic insulators of 3d metals, HSE06 missed the measured gap, mostly an edge of absorption, by 0.7 eV on average, and was usually too wide."}, "notes": ["Whether the gap is direct is judged in the zone of the magnetic cell, which is twice as large as the crystal's primitive cell and folds its bands.", "Excitations within a partly filled d shell can absorb light far below this gap.", "The remaining notes are on the crystal's structure and ground state.", "r²SCAN binds monovalent Cu in oxides too weakly against divalent Cu and the metal, by about 0.1 eV for each Cu atom in our test against measurement. So it makes Cu₂O unstable against CuO and Cu, though the real one is stable.", "r²SCAN+U can choose the wrong magnetic order, or give one to a crystal that really has none.", "With a U, an order of the d orbitals can distort a crystal far more than it really does."], "structure": {"cell": {"a": 5.364, "b": 13.426, "c": 18.799}, "sites": [["Rb", "8a", 0, 0, 0], ["Rb", "8a", 0, 0, 0.3359], ["Cu", "8a", 0, 0, 0.1675], ["Ni", "8a", 0, 0, 0.6661], ["O", "16b", 0.0039, 0.3391, 0.9209], ["O", "16b", 0.0053, 0.3422, 0.4135]], "relaxed_in": "r²SCAN+U (U = 2.4 eV on Ni)", "starting_structure": "a calculated one from the Alexandria database"}, "values": {"band_gap_eV": 2.78, "gap_type": "direct", "least_direct_gap_eV": 2.78, "sizes_of_the_largest_moments_within_atomic_spheres_μB": {"Ni": 0.84}}, "ground_state": {"method": "r²SCAN+U", "program": "dft", "energy_above_hull_meV_per_atom": 99, "band_gap_eV": 1.27, "magnetic_order": "antiferromagnetic"}, "notes_on_the_results": {"notes": ["The remaining notes are on the crystal's structure and ground state.", "The crystal's structure is within 0.1 Å of space group Fddd.", "The crystal's relaxation began in space group Fddd with 16 atoms in the primitive cell, and didn't keep that symmetry."]}, "run_times": {"this_property": ["HSE06 single point with band energies (32 atoms, 12 k-points, bands at 8 k-points, spin-polarised): 3.0 min on 32 vCPUs (Intel Xeon)."]}}